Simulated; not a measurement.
{"formula": "ScAuGe", "space_group": "F-43m", "property": "Bader charges", "method": {"name": "r²SCAN, with Bader's analysis of the density", "program": "our DFT code", "known_error": "In our tests on over 100 crystals, our DFT code's and VASP's mean charges of an element differed by 0.01 e in the median, and by about 0.3 e at most, in perchlorates, where our DFT code's match a calculation with all the electrons."}, "notes": ["A Bader charge is not an oxidation state: in a salt it's usually smaller, and in an alloy it also counts how the atoms share the space.", "Our own script averages the atoms' charges, and gives any maximum of the density on a bond between two like atoms of a non-metal or metalloid to those atoms.", "The values leave out spin–orbit coupling.", "The remaining notes are on the crystal's structure and ground state.", "In an intermetallic compound, boride, carbide or silicide of a transition metal, the gap in r²SCAN can be too wide as well as too narrow.", "With spin–orbit coupling a gap in r²SCAN is usually too narrow, so it needn't be nearer the real one than the gap without."], "caution": "The crystal's structure or ground state is in some doubt; see the notes after the results.", "values": {"mean_charges_e": {"Sc": 1.67, "Au": -1.41, "Ge": -0.25}, "mean_basin_volumes_Å3": {"Sc": 11.3, "Au": 26.7, "Ge": 22.5}}, "structure": {"cell": {"a": 6.234}, "sites": [["Sc", "4a", 0, 0, 0], ["Au", "4c", 0.25, 0.25, 0.25], ["Ge", "4b", 0.5, 0.5, 0.5]], "relaxed_in": "r²SCAN", "starting_structure": "a calculated one from the Materials Project"}, "ground_state": {"method": "r²SCAN", "program": "our DFT code", "energy_above_hull_meV_per_atom": 11, "magnetic_order": "none"}, "notes_on_the_results": {"notes": ["The remaining notes are on the crystal's structure and ground state.", "The crystal lies 11 meV per atom above another structure of this formula, a measured one (COD 1510169) in space group P6_3mc."]}, "run_times": {"this_property": ["Our DFT code, r²SCAN single point with Bader charges (3 atoms, 9×9×9 k-mesh): 5 s on 4 vCPUs (AMD EPYC)."]}}